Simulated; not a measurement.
{"formula": "Ba12Ag5In", "space_group": "Immm", "property": "relaxed structure and formation energy", "method": {"name": "r²SCAN", "program": "dft", "known_error": "On alloys and other crystals with few anions or none in our tests, it missed measured formation enthalpies by 0.05 eV per atom and volumes by 1.5% on average. Its competing phases and elements may have used any of our builds. Put on one zero, their energies agreed within 0.13 meV per atom in nine of ten, but about one magnetic run in fifty ended in another state."}, "notes": ["The hull is built from a list of measured and predicted phases of these elements, in the same method. Most of those were relaxed by a learned potential and then loosely by DFT, which in a few left the potential's cell as it was.", "In our tests the cohesive energies of 22 transition metals missed by 0.4 eV per atom on average, and a compound carries its elements' errors in proportion.", "The states at the Fermi level are averaged over about 0.1 eV.", "A label such as Ba1 counts that element's sites, in the structure's order.", "The formation energy is relative to bcc Ba, fcc Ag and tetragonal In.", "Our list of phases has no other structure of this formula, so none was compared.", "r²SCAN can give a metal moments that are too large, or that the real one lacks, and can choose the wrong order."], "caution": "Some of these results are doubtful; see the notes after them.", "structure": {"cell": {"a": 11.105, "b": 11.713, "c": 12.134}, "sites": [["Ba", "8l", 0, 0.1787, 0.2417], ["Ba", "8m", 0.3097, 0, 0.3381], ["Ba", "8n", 0.2785, 0.1734, 0], ["Ag", "2a", 0, 0, 0], ["Ag", "4g", 0, 0.3302, 0], ["Ag", "4j", 0.5, 0, 0.1173], ["In", "2c", 0.5, 0.5, 0]], "relaxed_in": "r²SCAN", "before_relaxation": {"source": "a calculated one from the Alexandria database", "space_group": "Immm", "cell": {"a": 11.078, "b": 11.687, "c": 12.268}, "sites": [["Ba", "8l", 0, 0.1875, 0.2476], ["Ba", "8m", 0.3033, 0, 0.3342], ["Ba", "8n", 0.2732, 0.1757, 0], ["Ag", "2a", 0, 0, 0], ["Ag", "4g", 0, 0.3386, 0], ["Ag", "4j", 0.5, 0, 0.1179], ["In", "2c", 0.5, 0.5, 0]]}}, "values": {"formation_energy_eV_per_atom": -0.213, "energy_above_hull_meV_per_atom": 13, "cohesive_energy_eV_per_atom": 2.5, "band_gap_eV": 0.0, "states_at_fermi_level_per_eV_per_atom": 0.68, "unenhanced_sommerfeld_coefficient_mJ_per_K2_per_mol_of_atoms": 1.6, "density_g_per_cm3": 4.84, "volume_Å3_per_atom": 43.84, "magnetic_order": "ferromagnetic", "kind_of_order_is_decided_in_this_method": false, "net_moment_μB_per_formula_unit": 0.5, "dimensions_of_bonding": 3, "is_polar": false, "nearest_neighbours_Å": {"Ag–Ag": 2.85, "Ba–Ag": 3.41, "Ba–In": 3.77}, "neighbours": {"Ba1": "3 Ag (1 at 3.43, 1 at 3.60 and 1 at 4.13 Å), 1 In at 3.77 Å and 9 Ba at 4.19 to 4.42 Å", "Ba2": "3 Ag (1 at 3.41 and 2 at 3.50 Å), 8 Ba at 3.93 to 4.42 Å and 1 In at 3.96 Å", "Ba3": "4 Ag (2 at 3.49, 1 at 3.60 and 1 at 3.70 Å) and 7 Ba at 4.06 to 4.41 Å", "Ag1": "8 Ba (4 at 3.60 and 4 at 3.70 Å)", "Ag2": "8 Ba (2 at 3.43, 4 at 3.50 and 2 at 3.60 Å)", "Ag3": "1 Ag at 2.85 Å and 8 Ba (2 at 3.41, 4 at 3.49 and 2 at 4.13 Å)", "In": "8 Ba (4 at 3.77 and 4 at 3.96 Å)"}, "lowest_mixture_of_other_formulas": [{"formula": "BaAg", "space_group": "Pnma", "share_of_atoms": 0.556, "formation_energy_eV_per_atom": -0.267, "structure_is_from": "the Materials Project"}, {"formula": "Ba", "share_of_atoms": 0.247}, {"formula": "Ba28In11", "space_group": "Imm2", "share_of_atoms": 0.197, "formation_energy_eV_per_atom": -0.395, "structure_is_by_analogy": true}], "energy_above_that_mixture_meV_per_atom": 13}, "notes_on_the_results": {"notes": ["DFT reaches this structure both by itself and after a learned potential has taken the relaxation's first steps. No distortion of lower symmetry was looked for, except any that an order of spins or orbitals brings, so the crystal may be unstable against one.", "The magnetic order is undecided, since no order with opposed spins was tried."]}, "run_times": {"relaxation_and_ground_state": ["The learned potential PET-MAD, first guess at the structure, which DFT may not use (18 atoms): 11 s on 4 vCPUs (AMD EPYC).", "r²SCAN single point, 3 runs (18 atoms): from 39 s (45 k-points, light settings) to 2.4 min (16 k-points, spin-polarised) on 4 vCPUs (Intel Xeon), summing to 5.3 min.", "r²SCAN single point, 2 runs (18 atoms, 45 k-points, spin-polarised, light settings): 56 to 78 s each on 16 vCPUs (Intel Xeon).", "r²SCAN relaxation, 6 runs (18 atoms): from 16 s (108 k-points, 2 steps) to 3.6 min (72 k-points, spin-polarised, 6 steps) on 16 vCPUs, summing to 12 min.", "r²SCAN single point with band energies (18 atoms, 108 k-points, bands at 51 k-points, spin-polarised): 2.4 min on 16 vCPUs (Intel Xeon).", "Together these used 4.9 vCPU-hours."]}}